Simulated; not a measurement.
{"series": "on hydroxylated monoclinic ZrO₂(-111), with 4.5 bridging OH per nm²: first ZrL₄ binds at O–H and loses L as HL; and in this step the grafted group loses L as HL to another O–H", "what_changes": "the ligand L", "about": "These values are gathered from the members' own records, and the series may have further members that aren't given here. A pair of members is compared in the methods that have both. The methods disagree on it if two put it in opposite orders, each by more than any stated margin, and it's otherwise too close to tell if one is within that margin. Signs are counted likewise. A percentage is null where the mean size is within the margin. Agreement between methods doesn't show that they're right.", "quantities": [{"quantity": "the barrier from the lowest earlier minimum on the surface to the saddle, in eV", "methods_and_checks": ["Plane-wave PAW DFT on slabs in VASP 6.6.1, with no zero-point terms. A learned potential proposed the structures, r²SCAN+rVV10 converged them, and any other method is a single point on those. This sort of step missed our check against measurements. Against 4 measured apparent activation energies, of silanes with silica's OH and of water with Al–CH₃, with zero-point terms added, r²SCAN+rVV10 was off by 0.27 eV on average (31% of their mean size), and too low in 2. On the same structures the error was 0.26 eV (30%) in HSE06-D3(BJ), 0.28 eV (33%) in rev-vdW-DF2, 0.48 eV (56%) in RPBE. Of 5 differences over 0.3 eV between those cases, r²SCAN+rVV10 had the right sign in 3, and was off by 0.45 eV (55%) on average. One reference was measured in supercritical CO₂, and one is our slope through two measured rates. No barrier of a metal precursor, or on a nitride, was checked. As a rough test of energies, one molecule's ligand exchanges in r²SCAN+rVV10 released this share of a whole cycle's measured heat, which includes the film's condensation: 72% for Al₂O₃. These checks, and any counts of repeated searches, are from calculations in our DFT code, another code. On our DFT code's structures for 81 cases, VASP's barriers and energies differed from that code's by a mean 0.016 eV in r²SCAN+rVV10 (1.4% of their mean size), by 0.009 eV or less in HSE06-D3(BJ) and RPBE (under 1%), and by 0.031 eV in rev-vdW-DF2 (3%). In the 38 quickest of 64 cases that were repeated whole, r²SCAN+rVV10's values differed by a median 0.013 eV (1%). But three of those searches ended with another path or site, and had values up to fourfold, or 1.5 eV, apart. RPBE has no dispersion term, so can put a state that dispersion binds, as it does a large adsorbed molecule, far too high. The methods' agreement is therefore also counted without it."], "agreement": {"margin": 0.03, "all methods but RPBE": {"on_each_pair's_order": {"agree": 3, "disagree": 0}}, "all methods": {"on_each_pair's_order": {"agree": 3, "disagree": 0}}, "HSE06-D3(BJ) against r²SCAN+rVV10": {"on_each_pair's_order": {"agree": 3, "disagree": 0}, "mean_difference": 0.0267, "mean_absolute_difference_as_percent_of_the_mean_size": 1.9}, "rev-vdW-DF2 against r²SCAN+rVV10": {"on_each_pair's_order": {"agree": 3, "disagree": 0}, "mean_difference": -0.133, "mean_absolute_difference_as_percent_of_the_mean_size": 9.3}, "RPBE against r²SCAN+rVV10": {"on_each_pair's_order": {"agree": 3, "disagree": 0}, "mean_difference": -0.443, "mean_absolute_difference_as_percent_of_the_mean_size": 31.0}}}, {"quantity": "the largest rise on the whole way from the reactants to the products, any desorption included, in eV", "methods_and_checks": ["Plane-wave PAW DFT on slabs in VASP 6.6.1, with no zero-point terms. A learned potential proposed the structures, r²SCAN+rVV10 converged them, and any other method is a single point on those. This sort of step missed our check against measurements. Against 4 measured apparent activation energies, of silanes with silica's OH and of water with Al–CH₃, with zero-point terms added, r²SCAN+rVV10 was off by 0.27 eV on average (31% of their mean size), and too low in 2. On the same structures the error was 0.26 eV (30%) in HSE06-D3(BJ), 0.28 eV (33%) in rev-vdW-DF2, 0.48 eV (56%) in RPBE. Of 5 differences over 0.3 eV between those cases, r²SCAN+rVV10 had the right sign in 3, and was off by 0.45 eV (55%) on average. One reference was measured in supercritical CO₂, and one is our slope through two measured rates. No barrier of a metal precursor, or on a nitride, was checked. As a rough test of energies, one molecule's ligand exchanges in r²SCAN+rVV10 released this share of a whole cycle's measured heat, which includes the film's condensation: 72% for Al₂O₃. These checks, and any counts of repeated searches, are from calculations in our DFT code, another code. On our DFT code's structures for 81 cases, VASP's barriers and energies differed from that code's by a mean 0.016 eV in r²SCAN+rVV10 (1.4% of their mean size), by 0.009 eV or less in HSE06-D3(BJ) and RPBE (under 1%), and by 0.031 eV in rev-vdW-DF2 (3%). In the 38 quickest of 64 cases that were repeated whole, r²SCAN+rVV10's values differed by a median 0.013 eV (1%). But three of those searches ended with another path or site, and had values up to fourfold, or 1.5 eV, apart. RPBE has no dispersion term, so can put a state that dispersion binds, as it does a large adsorbed molecule, far too high. The methods' agreement is therefore also counted without it."], "agreement": {"margin": 0.03, "all methods but RPBE": {"on_each_pair's_order": {"agree": 1, "disagree": 0}}, "all methods": {"on_each_pair's_order": {"agree": 1, "disagree": 0}}, "HSE06-D3(BJ) against r²SCAN+rVV10": {"on_each_pair's_order": {"agree": 1, "disagree": 0}, "mean_difference": 0.065, "mean_absolute_difference_as_percent_of_the_mean_size": 7.2}, "rev-vdW-DF2 against r²SCAN+rVV10": {"on_each_pair's_order": {"agree": 1, "disagree": 0}, "mean_difference": -0.215, "mean_absolute_difference_as_percent_of_the_mean_size": 9.4}, "RPBE against r²SCAN+rVV10": {"on_each_pair's_order": {"agree": 1, "disagree": 0}, "mean_difference": -1.12, "mean_absolute_difference_as_percent_of_the_mean_size": 49.0}}}, {"quantity": "the reaction energy, in eV"}]}